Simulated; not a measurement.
{"formula": "Nd3B2N4", "space_group": "Immm", "property": "orbital make-up of the electronic states", "method": {"name": "r²SCAN, with Löwdin's projections of the states", "program": "our DFT code", "known_error": "In our tests on 61 crystals, our DFT code and VASP agreed within 0.05 eV on a centre and 1 point on a share nine times in ten, but another choice of orbitals often changes a share by 10 to 60% of itself, and typically moves a centre by 0.1 eV, or by 0.3 for an early metal's d and 0.7 for a metal's p."}, "notes": ["Our DFT code projects the states on free atoms' orbitals, made orthogonal by Löwdin's method, and our own script averages over energy, so counts and shares are approximate.", "A shell's centre is the mean energy of the middle 80% of its filled states, over all its element's atoms, and its marks are the means around their 10% and 90% points. Its count includes its share of the bonds, so a formally empty shell has one too.", "What a shell has below the lowest energy that is counted, as in the 2s bands of N, O and F, is left out, so its count can be short.", "Energies are from the Fermi level, and states are counted down to −12 eV. A shell may have gaps between its marks, so its centre is a mean and needn't be a level. Weight in a distant band can pull a mark far out, and the centre too.", "Densities of states are of both spins, and are converged to about 5%, except beside narrow peaks and in dips. Those at the Fermi level are averaged over about 0.1 eV, so beside a steep edge they take in its tail.", "The rest of the states lies in shells that aren't named, such as most elements' outer s, or in no orbital, as between the atoms. Most metals' empty p shells aren't projected on, so their neighbours' counts and shares take in part of that weight.", "The d shell of Nd is wide enough to take in part of the neighbours' states, so its weight in the filled states and at the Fermi level can be too high.", "The remaining notes are on the crystal's structure and ground state.", "Nd is calculated as trivalent, with its 4f electrons held in the core, so their moment and levels are left out. Its PAW file is pslibrary's, regenerated with an added f projector that was set by agreement with VASP."], "structure": {"cell": {"a": 3.543, "b": 6.297, "c": 10.836}, "sites": [["Nd", "2a", 0, 0, 0], ["Nd", "4j", 0.5, 0, 0.2982], ["B", "4h", 0, 0.1428, 0.5], ["N", "8l", 0, 0.2559, 0.3813]], "relaxed_in": "r²SCAN", "starting_structure": "a calculated one from the Materials Project"}, "values": {"filled_shells": {"Nd 5d": {"electrons_per_atom": 1.6, "centre_eV": -3.52, "lower_mark_eV": -6.2, "upper_mark_eV": -0.9}, "B 2p": {"electrons_per_atom": 1.6, "centre_eV": -4.7, "lower_mark_eV": -7.3, "upper_mark_eV": -1.2}, "N 2p": {"electrons_per_atom": 4.0, "centre_eV": -3.77, "lower_mark_eV": -6.1, "upper_mark_eV": -1.6}}, "states_at_the_fermi_level_per_eV_per_atom": 0.11, "mean_states_per_eV_per_atom_in_ranges_from_the_fermi_level": {"−1.5 to 0 eV": 0.2, "−0.3 to 0 eV": 0.11, "0 to 0.3 eV": 0.11, "0 to 1.5 eV": 0.14}, "shares_at_the_fermi_level_percent": {"Nd 5d": 64, "N 2p": 17, "B 2p": 14, "the rest": 5}, "states_at_the_fermi_level_per_eV_per_atom_of_its_element": {"Nd 5d": 0.21, "B 2p": 0.066, "N 2p": 0.043}}, "ground_state": {"method": "r²SCAN", "program": "our DFT code", "energy_above_hull_meV_per_atom": 0, "magnetic_order_without_4f_moments": "none"}, "notes_on_the_results": {"notes": ["Within 1.5 eV of the Fermi level the density of states, per eV and atom and averaged over about 0.1 eV, is highest (0.43) at the lower end of that range. Within 1.5 eV of the Fermi level it is lowest (0.11) at −0.05 eV."]}, "run_times": {"this_property": ["Our DFT code, r²SCAN single point with density of states (9 atoms, 11×11×11 k-mesh, 20×20×20 k-mesh for the density of states): 34 s on 16 vCPUs (AMD EPYC)."]}}